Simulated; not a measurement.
{"property": "segregation of a dopant, solute or vacancy to a planar fault", "host": "Ru", "host_structure": "hcp", "fault": "I2 stacking fault on (0 0 0 1)", "guest": "Ca on a site of Ru", "series": ["Guests on sites of Ru at the I2 stacking fault on (0 0 0 1) in hcp Ru"], "definition": "A segregation energy is that of the cell with the guest at a site, less that with it at the reference, 11.8 Å from the fault's middle. A negative one means that the fault binds the guest.", "method": "r²SCAN, with plane waves and PAW, in a fixed periodic cell of 144 sites, in which the faults lie 26 Å apart and the guest 9.4 Å from its images. The learned potential PET-MAD, which knows no charge, relaxed 15 starts, with the guest or its neighbours pushed off each site. r²SCAN relaxed every atom, from each ideal site, keeping each start's symmetry. The plane waves faded out smoothly about a cutoff of 450 eV, with Gaussian smearing of 0.2 eV, and energies are taken to zero width. It was relaxed on 4×4×1 k-points, and its energy is on 7×7×2. The DFT code's search for lower electronic states ran on each final structure, on the coarser mesh, and included magnetic ones. PBEsol and RPBE repeated the main sites as single points on r²SCAN's structures, at 360 and 360 eV. The structures were scaled by 0.996 for PBEsol and 1.011 for RPBE, which brings the pure host to that functional's own volume. There is no spin–orbit coupling, and no vibration or temperature. Neighbours are listed out to 3.22 Å, or to 1.22 times the nearest one's distance if that is more.", "known_errors": "No segregation energy has been checked directly. The changes that they imply in an intrinsic fault's energy missed their check against four measured alloys of Cu and Ag, with 5 to 10% of solute: all fell, as measured, but the median error was 75% (8 mJ/m²), and the three of Cu fell too far. Wider or longer cells, or denser k-meshes, moved the energies of ten substitutional solutes in nonmagnetic elemental metals by 0.005 eV (5%) on average, and at most by 0.02. Larger cells weren't tried in compounds. A search with three times the starts and no symmetry changed one of 13 cases drawn at random, none of them an interstitial, by over 0.01 eV. That was Ni in TiN, by 0.06, which can leave its site in several directions. A metal's expansion is an estimate, corrected by the finer mesh's stress and a guessed stiffness, and can differ by 0.05 Å from its relaxed structure's.", "doubts": ["Some of these results are doubtful; see the notes after them."], "segregation_energy_on_the_site_nearest_the_fault's_middle_eV": {"r2SCAN": -1.014, "PBEsol": -0.93, "RPBE": -0.945}, "agreement": "The methods agree on the sign. They span 0.084, or 9% of their mean size.", "sites": [{"height_ang": -1.11, "segregation_energy_eV": {"r2SCAN": -1.014, "PBEsol": -0.93, "RPBE": -0.945}, "r2SCAN": {"without_the_guest": {"stacking": "cubic", "neighbours_ang": "3 Ru at 2.643, 6 Ru at 2.704, 3 Ru at 2.720", "bader_charge_e": -0.01}, "neighbours_ang": "2 Ru at 2.778, 1 Ru at 2.787, 1 Ru at 2.807, 2 Ru at 2.816, 6 Ru at 2.833", "move_off_the_site_ang": 0.11, "bader_charge_e": 1.18, "segregation_on_the_coarser_mesh_eV": -1.01}}, {"height_ang": -3.25, "segregation_energy_eV": {"r2SCAN": -0.239, "PBEsol": -0.203, "RPBE": -0.217}, "r2SCAN": {"without_the_guest": {"stacking": "hexagonal", "neighbours_ang": "3 Ru at 2.627, 3 Ru at 2.643, 6 Ru at 2.704", "bader_charge_e": 0.01}, "neighbours_ang": "1 Ru at 2.737, 2 Ru at 2.747, 6 Ru at 2.775, 3 Ru at 2.798", "move_off_the_site_ang": 0.11, "bader_charge_e": 1.15, "segregation_on_the_coarser_mesh_eV": -0.248}}, {"height_ang": -5.36, "segregation_energy_eV": {"r2SCAN": 0.07}, "r2SCAN": {"without_the_guest": {"stacking": "hexagonal", "neighbours_ang": "3 Ru at 2.627, 3 Ru at 2.648, 6 Ru at 2.704", "bader_charge_e": 0.0}, "neighbours_ang": "4 Ru at 2.736, 2 Ru at 2.741, 6 Ru at 2.776", "move_off_the_site_ang": 0.02, "bader_charge_e": 1.13, "segregation_on_the_coarser_mesh_eV": 0.044}}, {"height_ang": -9.63, "segregation_energy_eV": {"r2SCAN": -0.045}, "r2SCAN": {"without_the_guest": {"stacking": "hexagonal", "neighbours_ang": "6 Ru at 2.643, 6 Ru at 2.704", "bader_charge_e": 0.0}, "neighbours_ang": "3 Ru at 2.744, 3 Ru at 2.749, 6 Ru at 2.777", "move_off_the_site_ang": 0.01, "bader_charge_e": 1.14, "segregation_on_the_coarser_mesh_eV": -0.056}}, {"height_ang": -11.76, "role": "the reference", "stands_at_eV": 0.0, "r2SCAN": {"without_the_guest": {"stacking": "hexagonal", "neighbours_ang": "6 Ru at 2.641, 6 Ru at 2.704", "bader_charge_e": 0.0}, "neighbours_ang": "4 Ru at 2.743, 2 Ru at 2.748, 6 Ru at 2.776", "move_off_the_site_ang": 0.01, "bader_charge_e": 1.14}}], "change_in_the_fault's_energy_for_each_percent_of_those_sites_mJ_per_m2": {"about": "It's an estimate for dilute guests spread at random, with no segregation. One part sums the energies on the 6 atomic planes of Ru nearest the fault, and is uncertain by about 6.8, from the reference alone. The other is from the fault's own stress, as each per cent changes the lattice by +0.198%, taken as alike along all axes.", "r2SCAN": -52.9, "its_parts": {"from_the_sites": -59.8, "from_the_lattice": 6.9}}, "relaxation_volume_at_the_reference_from_the_cell's_pressure_r2SCAN_ang3": 8.0, "clean_fault_r2SCAN": {"energy_mJ_per_m2": 661, "expansion_along_the_normal_ang": 0.08, "volume_for_each_site_ang3": 13.54}, "perfect_crystal_r2SCAN": {"space_group": "P6_3/mmc (194)", "unstrained_cell_to_which_the_indices_refer": {"a_ang": 2.704, "b_ang": 2.704, "c_ang": 4.263, "alpha": 90.0, "beta": 90.0, "gamma": 120.0}, "bulk_modulus_at_fixed_shape_and_sites_GPa": 338}, "structures_r2SCAN": {"about": "The atoms are those nearest the guest, in Å from it, with z along the fault's normal.", "cell_ang": [[8.113, -4.684, 0.0], [0.0, 9.368, 0.0], [-1.352, -0.781, 25.654]], "at_a_height_of_-1.11_ang": ["Ca 0.000 0.000 0.000", "Ru 0.019 -1.652 2.233", "Ru -1.421 0.843 2.233", "Ru 1.451 0.838 2.227", "Ru -1.369 -0.790 -2.320", "Ru 0.013 1.601 -2.316", "Ru 1.393 -0.789 -2.316", "Ru -1.425 -2.445 -0.101", "Ru -2.830 -0.012 -0.101", "Ru 1.405 2.459 -0.100", "Ru 2.832 -0.013 -0.100", "Ru 1.432 -2.445 -0.100", "Ru -1.401 2.463 -0.100", "Ru -2.636 -1.522 2.094", "Ru 2.670 -1.524 2.092", "Ru 0.015 3.074 2.092", "Ru 0.012 -3.084 -2.231", "Ru -2.665 1.553 -2.231", "Ru 2.692 1.554 -2.235", "Ru 0.011 0.007 -4.366", "Ru -1.350 -0.779 4.277", "Ru 0.010 1.573 4.278", "Ru 1.367 -0.778 4.278", "Ru -1.307 -3.881 2.133", "Ru -4.014 0.808 2.133", "Ru 1.346 -3.882 2.130", "Ru -2.689 3.106 2.130", "Ru 4.056 2.342 -0.123", "Ru 0.003 4.688 -0.123", "Ru 4.062 -2.342 -0.123"], "at_the_reference": ["Ca 0.000 0.000 0.000", "Ru 1.392 0.804 2.221", "Ru 0.000 -1.609 2.221", "Ru -1.393 0.805 2.221", "Ru 1.387 0.801 -2.230", "Ru -0.003 -1.608 -2.229", "Ru -1.394 0.801 -2.229", "Ru -1.387 -2.404 -0.006", "Ru -2.775 0.001 -0.006", "Ru 1.388 2.405 -0.005", "Ru 2.777 0.000 -0.005", "Ru 1.389 -2.405 -0.005", "Ru -1.388 2.405 -0.005", "Ru 2.687 -1.553 2.120", "Ru -0.002 3.104 2.120", "Ru -2.690 -1.553 2.119", "Ru 2.682 -1.555 -2.131", "Ru -0.005 3.100 -2.131", "Ru -2.692 -1.554 -2.132", "Ru 0.001 0.001 4.258", "Ru -0.003 -0.002 -4.266", "Ru 2.707 3.120 -2.155", "Ru 4.056 0.784 -2.155", "Ru -1.349 -3.909 2.145", "Ru 1.348 -3.910 2.145", "Ru -4.060 0.787 2.145", "Ru -2.712 3.122 2.145", "Ru 1.345 -3.912 -2.155", "Ru -2.716 3.121 -2.155", "Ru 4.056 2.342 -0.005"]}, "notes_on_the_results": {"doubts": ["The two farthest sites differ by 0.045 eV, or 4% of the largest energy near the fault, so the reference is that uncertain."]}, "run_times": ["r²SCAN relaxation of the perfect crystal, in the DFT code (2 atoms): 19 s on 8 vCPUs (AMD EPYC).", "r²SCAN relaxation of a fault, with single points of it and of the perfect crystal, in the DFT code (12 atoms): 246 s on 16 vCPUs (AMD EPYC).", "a search of a guest's sites and forms on the learned potential PET-MAD (144 atoms): 36 s on 16 vCPUs (Intel Xeon).", "r²SCAN runs of the wide cell without a guest, in the DFT code, 2 runs (144 atoms): 188 to 395 s each on 16 vCPUs (AMD EPYC).", "r²SCAN relaxation and single point of a guest at one site, in the DFT code, 5 runs (144 atoms): 2,170 to 2,707 s each on 16 vCPUs (AMD EPYC).", "PBEsol search for the perfect crystal's volume, in the DFT code (2 atoms): 7 s on 8 vCPUs (AMD EPYC).", "PBEsol single points on r²SCAN's structures, in the DFT code, 3 runs (144 atoms): 731 to 850 s each on 16 vCPUs (AMD EPYC).", "RPBE search for the perfect crystal's volume, in the DFT code (2 atoms): 9 s on 8 vCPUs (AMD EPYC).", "RPBE single points on r²SCAN's structures, in the DFT code, 3 runs (144 atoms): 883 to 948 s each on 16 vCPUs (AMD EPYC)."]}